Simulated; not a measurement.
{"formula": "La2ScPt3Ga4", "space_group": "P-4m2", "property": "orbital make-up of the electronic states", "method": {"name": "r²SCAN, with Löwdin's projections of the states", "program": "our DFT code", "known_error": "In our tests on 61 crystals, our DFT code and VASP agreed within 0.05 eV on a centre and 1 point on a share nine times in ten, but another choice of orbitals often changes a share by 10 to 60% of itself, and typically moves a centre by 0.1 eV, or by 0.3 for an early metal's d and 0.7 for a metal's p."}, "notes": ["Our DFT code projects the states on free atoms' orbitals, made orthogonal by Löwdin's method, and our own script averages over energy, so counts and shares are approximate.", "A shell's centre is the mean energy of the middle 80% of its filled states, over all its element's atoms, and its marks are the means around their 10% and 90% points. Its count includes its share of the bonds, so a formally empty shell has one too.", "Energies are from the Fermi level, and states are counted down to −12 eV, or −17 for La 5d, Sc 3d, Ga 4s and Ga 4p. A shell may have gaps between its marks, so its centre is a mean and needn't be a level. Weight in a distant band can pull a mark far out, and the centre too.", "Densities of states are of both spins, and are converged to about 5%, except beside narrow peaks and in dips. Those at the Fermi level are averaged over about 0.1 eV, so beside a steep edge they take in its tail.", "The rest of the states lies in shells that aren't named, such as most elements' outer s, or in no orbital, as between the atoms. Most metals' empty p shells aren't projected on, so their neighbours' counts and shares take in part of that weight.", "The d shells of La and Sc are wide enough to take in part of the neighbours' states, so their weight in the filled states and at the Fermi level can be too high.", "The f shell of La is empty in the free atom, so its count is mixed in from other states, and its weight in the filled states and at the Fermi level depends much on the projection.", "These states are calculated without spin–orbit coupling, which would split Pt 5d."], "structure": {"cell": {"a": 4.267, "c": 11.187}, "sites": [["La", "2g", 0, 0.5, 0.2638], ["Sc", "1a", 0, 0, 0], ["Pt", "1b", 0.5, 0.5, 0], ["Pt", "2g", 0, 0.5, 0.6251], ["Ga", "1c", 0.5, 0.5, 0.5], ["Ga", "1d", 0, 0, 0.5], ["Ga", "2g", 0, 0.5, 0.8479]], "relaxed_in": "r²SCAN", "starting_structure": "a calculated one from the Alexandria database"}, "values": {"filled_shells": {"La 5d": {"electrons_per_atom": 2.1, "centre_eV": -2.43, "lower_mark_eV": -6.7, "upper_mark_eV": -0.3}, "La 4f": {"electrons_per_atom": 0.2, "centre_eV": -1.78, "lower_mark_eV": -4.8, "upper_mark_eV": -0.2}, "Sc 3d": {"electrons_per_atom": 1.7, "centre_eV": -1.72, "lower_mark_eV": -5.3, "upper_mark_eV": -0.2}, "Pt 5d": {"electrons_per_atom": 8.9, "centre_eV": -3.52, "lower_mark_eV": -4.9, "upper_mark_eV": -2.1}, "Ga 4s": {"electrons_per_atom": 1.2, "centre_eV": -6.55, "lower_mark_eV": -8.7, "upper_mark_eV": -1.8}, "Ga 4p": {"electrons_per_atom": 2.2, "centre_eV": -2.69, "lower_mark_eV": -6.3, "upper_mark_eV": -0.4}}, "states_at_the_fermi_level_per_eV_per_atom": 0.6, "mean_states_per_eV_per_atom_in_ranges_from_the_fermi_level": {"−1.5 to 0 eV": 0.59, "−0.3 to 0 eV": 0.61, "0 to 0.3 eV": 0.64, "0 to 1.5 eV": 0.53}, "shares_at_the_fermi_level_percent": {"Ga 4p": 35, "La 5d": 22, "Sc 3d": 17, "Pt 5d": 14, "La 4f": 4, "Ga 4s": 3, "the rest": 6}, "states_at_the_fermi_level_per_eV_per_atom_of_its_element": {"La 5d": 0.65, "La 4f": 0.11, "Sc 3d": 0.99, "Pt 5d": 0.28, "Ga 4s": 0.046, "Ga 4p": 0.52}}, "ground_state": {"method": "r²SCAN", "program": "our DFT code", "energy_above_hull_meV_per_atom": 98, "magnetic_order": "none"}, "notes_on_the_results": {"notes": ["Within 1.5 eV of the Fermi level the density of states, per eV and atom and averaged over about 0.1 eV, is highest (0.96) at the upper end of that range. Within 1.5 eV of the Fermi level it is lowest (0.25) at −1.40 eV."]}, "run_times": {"this_property": ["Our DFT code, r²SCAN single point with density of states (10 atoms, 256 k-points, 1,350-point k-mesh for the density of states): 34 s on 16 vCPUs (AMD EPYC)."]}}